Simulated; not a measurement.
{"formula": "NbOI2", "space_group": "C2", "property": "Seebeck coefficient against doping and temperature", "of": {"carriers": "holes"}, "method": {"name": "Boltzmann equation at a constant relaxation time, on HSE06's bands with spin–orbit coupling, as our own script fitted them to its levels and r²SCAN's", "program": "The DFT code and BoltzTraP2 26.3.1", "known_error": "In our only tests with gaps over 1 eV in r²SCAN, on three oxides and TiCoSb, whose gaps reach 2.2 eV, it fell short of all 14 measured coefficients, typically by a third."}, "notes": ["BoltzTraP2 interpolated the bands from 264 k-points that symmetry leaves distinct, and misses further points near the edges by about 1 meV.", "Each mass is that of one parabolic band with as many holes and the same conductivity or Seebeck coefficient.", "The values without an axis are for grains of all orientations side by side. In so low a symmetry the axes are the conductivity's principal ones, which are found anew at each doping and temperature.", "While one sign of carrier conducts, the coefficient depends on how the relaxation time changes with energy, and not on its length. The second set of values has scattering in proportion to the density of states, which in doped crystals missed measurements by more, nearly always falling short, and sometimes had the wrong sign.", "The highest power factor is sought among the dopings of 10¹⁷ to 10²¹ per cm³ that give the coefficient the carriers' own sign, and leave the Fermi level within 0.5 eV of the gap.", "Doping only moves the Fermi level in the static crystal's bands, which is crude at 10²¹ per cm³. Phonon drag and polarons are left out, and whether the crystal can be so doped or so heated isn't calculated."], "caution": "Some of these results are doubtful; see the notes after them.", "values": {"net_doping_per_cm3": [1e+18, 1e+19, 1e+20, 1e+21], "seebeck_coefficient_microvolt_per_K": {"300 K": [605, 409, 226, 90], "600 K": [715, 517, 321, 141], "900 K": [760, 563, 365, 174]}, "seebeck_coefficient_with_scattering_by_density_of_states_microvolt_per_K": {"300 K": [512, 316, 136, 36], "600 K": [630, 433, 240, 87], "900 K": [698, 502, 307, 134]}, "seebeck_coefficient_by_axis_microvolt_per_K": {"best conducting": {"300 K": [608, 411, 228, 95], "600 K": [718, 519, 324, 142], "900 K": [756, 558, 360, 164]}, "second": {"300 K": [568, 371, 246, 91], "600 K": [718, 520, 323, 132], "900 K": [752, 554, 356, 158]}, "third": {"300 K": [632, 434, 190, 56], "600 K": [692, 495, 302, 150], "900 K": [796, 606, 412, 250]}}, "conductivity_over_relaxation_time_1e18_per_ohm_m_s": {"300 K": [0.017, 0.17, 1.6, 13], "600 K": [0.013, 0.13, 1.3, 11], "900 K": [0.01, 0.1, 1.0, 8.9]}, "conductivity_over_relaxation_time_by_axis_1e18_per_ohm_m_s": {"best conducting": {"300 K": [0.037, 0.36, 3.5, 28], "600 K": [0.028, 0.28, 2.7, 24], "900 K": [0.022, 0.22, 2.2, 19]}, "second": {"300 K": [0.0079, 0.077, 0.75, 6.6], "600 K": [0.0062, 0.062, 0.61, 5.2], "900 K": [0.0048, 0.048, 0.48, 4.1]}, "third": {"300 K": [0.0073, 0.073, 0.67, 3.5], "600 K": [0.0044, 0.044, 0.41, 3.0], "900 K": [0.0036, 0.036, 0.35, 3.2]}}, "undoped_seebeck_coefficient_microvolt_per_K": {"900 K": -497}, "undoped_seebeck_coefficient_with_scattering_by_density_of_states_microvolt_per_K": {"900 K": -745}, "undoped_seebeck_coefficient_by_axis_microvolt_per_K": {"best conducting": {"900 K": -958}, "second": {"900 K": -9}, "third": {"900 K": 784}}, "undoped_conductivity_over_relaxation_time_1e18_per_ohm_m_s": {"900 K": 0.00058}, "undoped_conductivity_over_relaxation_time_by_axis_1e18_per_ohm_m_s": {"best conducting": {"900 K": 0.00097}, "second": {"900 K": 0.00069}, "third": {"900 K": 8.5e-05}}, "undoped_carriers_of_each_sign_per_cm3": {"900 K": 1.5e+16}, "fermi_level_below_the_valence_band_top_eV": {"300 K": [-0.11, -0.05, 0.02, 0.12], "600 K": [-0.3, -0.18, -0.06, 0.09], "900 K": [-0.51, -0.33, -0.15, 0.05]}, "conductivity_mass_in_electron_masses": {"300 K": [1.6, 1.6, 1.7, 2.2], "600 K": [2.2, 2.2, 2.2, 2.7], "900 K": [2.8, 2.8, 2.8, 3.2]}, "seebeck_mass_in_electron_masses": {"300 K": [2.4, 2.4, 2.6, 3.2], "600 K": [2.8, 2.8, 2.8, 2.8], "900 K": [2.7, 2.7, 2.6, 2.5]}, "highest_power_factor_over_relaxation_time_1e10_W_per_m_K2_s": {"300 K": 11, "600 K": 22, "900 K": 27}, "doping_at_that_power_factor_per_cm3": {"300 K": 5e+20, "600 K": 7e+20, "900 K": 9e+20}, "seebeck_coefficient_at_that_power_factor_microvolt_per_K": {"300 K": 122, "600 K": 170, "900 K": 183}, "gap_of_these_bands_eV": 1.61}, "structure": {"cell": {"a": 15.341, "b": 3.898, "c": 7.527, "beta": 105.36}, "sites": [["Nb", "4c", 0.0005, 0, 0.2924], ["O", "4c", 0.0008, 0.4703, 0.2877], ["I", "4c", 0.1275, 0.9622, 0.0677], ["I", "4c", 0.1546, 0.9665, 0.5856]], "relaxed_in": "r²SCAN+rVV10", "starting_structure": "a calculated one from the Materials Project"}, "ground_state": {"method": "r²SCAN+rVV10", "program": "dft", "energy_above_hull_meV_per_atom": 0, "magnetic_order": "none"}, "notes_on_the_results": {"notes": ["The bands are r²SCAN's, corrected by a fit to HSE06's own levels at 42 k-points. Near the edges the fit misses a point that is left out of it by about 6 meV, on average.", "The bands have a gap of 1.61 eV, against a gap of 1.02 eV in r²SCAN with spin–orbit coupling.", "Within 0.3 eV of their top, the valence bands have maxima at the zone-boundary point k = (1, 0, 0) (one valley) and at a point near k = (0.54, 0, −0.08) (2 valleys, 0.25 eV lower). Here k is in the reciprocal axes of the conventional cell. Valleys with a barrier of under 15 meV between them count as one.", "The undoped values hang on the gap, and the coefficient above all on the assumption that electrons and holes have the same relaxation time. At 900 K they hold only for a perfect crystal, since a real one's defects can outnumber so few carriers. At 900 K the coefficient can be tens of μV/K off, since the sums count no state over 18 kT from the Fermi level. At 300 and 600 K the gap is too wide for the sums to give them.", "The remaining notes are on the crystal's structure and ground state.", "At its size, the gap in r²SCAN+rVV10 is typically 20 to 40% too narrow, by our tests, and can be under half the real one."]}, "run_times": {"this_property": ["r²SCAN single point, 2 runs (8 atoms): 10 s (48 k-points) and 25 s (200 k-points) on 4 vCPUs (AMD EPYC).", "r²SCAN single point with band energies, 3 runs (8 atoms, 48 k-points): from 15 s (bands at 10 k-points) to 37 s (bands at 109 k-points) on 4 vCPUs (AMD EPYC), summing to 76 s.", "r²SCAN+SOC single point with band energies, 6 runs (8 atoms, 48 k-points): from 11 s (bands at 4 k-points) to 42 s (bands at 107 k-points) on 16 vCPUs, summing to 3.0 min.", "Gaussian-process model of a hybrid's correction to the bands, 3 runs: 1 to 2 s each on 4 vCPUs (AMD EPYC), summing to 5 s.", "HSE06+SOC single point with band energies, 2 runs (8 atoms, 30 k-points, light settings): 2.4 min (bands at 12 k-points) and 3.2 min (bands at 18 k-points) on 16 vCPUs (AMD EPYC).", "BoltzTraP2, band interpolation and Boltzmann transport (8 atoms, 20 bands, 264 irreducible k-points): 7 s on 4 vCPUs (AMD EPYC).", "BoltzTraP2, band interpolation and search for valleys (8 atoms, 20 bands, 264 irreducible k-points): 4 s on 4 vCPUs (AMD EPYC).", "Together these used 2.4 vCPU-hours."]}}